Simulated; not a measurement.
{"formula": "Li2BaTiSe4", "space_group": "I-42m", "property": "band gap", "method": {"name": "HSE06, without phonons or spin–orbit coupling, but for the values that name the coupling", "program": "dft", "known_error": "In our tests on 150 semiconductors to which it gave 1 to 4 eV, HSE06 missed the measured gap by 0.3 eV on average, and was up to about 1 eV too narrow in ionic ones."}, "notes": ["Coordinates of k are in the reciprocal axes of the conventional cell."], "structure": {"cell": {"a": 7.01, "c": 8.417}, "sites": [["Li", "4d", 0, 0.5, 0.25], ["Ba", "2a", 0, 0, 0], ["Ti", "2b", 0, 0, 0.5], ["Se", "8i", 0.1966, 0.1966, 0.3359]], "relaxed_in": "r²SCAN+rVV10", "starting_structure": "a calculated one from the Alexandria database"}, "values": {"band_gap_eV": 2.52, "gap_type": "direct", "valence_top_at": "zone-boundary point k = (0, 0, 1)", "conduction_bottom_at": "zone-boundary point k = (0, 0, 1)", "least_direct_gap_eV": 2.52, "band_gap_with_spin_orbit_eV": 2.5}, "ground_state": {"method": "r²SCAN+rVV10", "program": "dft", "energy_above_hull_meV_per_atom": 34, "band_gap_eV": 1.87, "magnetic_order": "none"}, "notes_on_the_results": {"notes": ["The gap with spin–orbit coupling is HSE06's, less the 0.02 eV that the coupling takes from the gap in r²SCAN on this structure."]}, "run_times": {"this_property": ["HSE06 single point with band energies (8 atoms, 75 k-points, bands at 4 k-points): 12 s on 16 vCPUs (AMD EPYC).", "r²SCAN single point, 2 runs (8 atoms): 7 s (75 k-points) and 9 s (192 k-points) on 4 vCPUs (Intel Xeon).", "r²SCAN single point with band energies, 3 runs (8 atoms, 75 k-points): from 7 s (bands at 10 k-points) to 22 s (bands at 59 k-points) on 4 vCPUs (Intel Xeon), summing to 39 s.", "r²SCAN+SOC single point with band energies (8 atoms, 75 k-points, with a search for the band edges over many further k-points): 13 s on 16 vCPUs (AMD EPYC).", "Together these used 10 vCPU-minutes.", "Of these, the runs added for a study of the band edges with spin–orbit coupling (methods run: r²SCAN, r²SCAN+SOC) used 7.1 vCPU-minutes.", "A calculation may also rest on runs that weren't added for it."]}}